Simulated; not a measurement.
{"material": "amorphous SiO₂/largely crystalline HfO₂ with an oxide layer of 75% Pr and 25% Ba", "family": "dipole layers between amorphous silica and largely crystalline hafnia", "design": {"dopant": "Ba", "codopant": "Pr", "share": 75}, "added_cations_1e14_per_cm2": {"Ba": 1.81, "Pr": 5.44}, "method": "Learned potentials made this structure. NEP89 quenched the two films, and PET-MAD relaxed them, and then, with every mass set to 25 u, melted the middle of the stack at 5000 K, held it at 3200 K for 4.5 ps, cooled it to 1400 K in 9 ps and then to 100 K, and relaxed it. r²SCAN in our DFT code at 500 eV (PAW, Γ point, dipole correction) then relaxed it for up to 12 steps, towards 0.12 eV/Å. Atoms tagged 0 stayed where the potentials put them, and those tagged 2 moved as one body. The undoped stacks' and crystalline oxides' values were calculated beforehand in our DFT code, with the same PAW files. A threshold shift is the vacuum step of a blank, which is the same stack with a layer of HfO₂, less this stack's. The learned potential is poor for open 4f shells, so it melted La in place of Pr, and only the DFT relaxation tells the two apart. There Pr is trivalent, with its 4f electrons held in the core, so their levels are left out of the gap.", "check_against_measurements": "This method missed its check: for six elements, differences between mean shifts were 0.32 V off, where 0.25 was allowed and predicting no change gives 0.44. That supports a large change's direction, and not its size. The other quantities are unchecked. No measured shift was compared for Ba. No measured shift was compared for Pr.", "limits": "There is no silicon channel, gate metal or fixed charge, and the layer was put at the interface by hand. The potentials have no explicit long-range electrostatics. PET-MAD's energies favour large dipoles more than r²SCAN's do, so it probably exaggerates differences between layers. The slab's free faces can set its gap. The melt's height is fixed by an assumed volume for each oxide, which the added thickness mostly repeats.", "note": "This is one small glass. Its step scatters from glass to glass by 0.6 to 1.2 V, depending on the layer, so only the mean of many is a prediction. A state's shares are as our DFT code divides it among the atoms, and another division would give other shares.", "caution": "Some of these results are doubtful; see the notes after them.", "zero_of_the_shifts": "The blank only adds HfO₂ to HfO₂, which should shift nothing, yet its vacuum step lies 0.26 ± 0.05 V from that of the stack with no layer, for an unknown cause. So the zero of these shifts is unsure by about that much, and those from the blank were mostly more negative than the measured ones.", "threshold_shift_of_all_cells_V": {"mean": -0.905, "standard_error": 0.081, "cells": 128, "mean_from_the_stack_with_no_layer": -0.641}, "r2SCAN": {"vacuum_step_hafnia_less_silica_eV": 2.014, "slab_gap_eV": 3.187, "highest_filled_state_shares": {"Si": 0.0, "O": 0.94, "Hf": 0.05, "Ba": 0.0, "Pr": 0.0}, "lowest_empty_state_shares": {"Si": 0.23, "O": 0.66, "Hf": 0.0, "Ba": 0.0, "Pr": 0.1}, "threshold_shift_V": -2.41, "largest_force_left_eV_per_angstrom": 0.114, "dopants": {"Ba": {"effective_coordination_number": 6.73, "oxygen_bond_angstrom": 2.714, "share_of_its_oxygens_on_Si": 0.36, "share_of_its_oxygens_on_Hf": 0.79}, "Pr": {"effective_coordination_number": 5.53, "oxygen_bond_angstrom": 2.436, "share_of_its_oxygens_on_Si": 0.68, "share_of_its_oxygens_on_Hf": 0.55}}, "Si_O_Si_bridges": 37, "oxygens_on_one_Si": 22, "O_O_bonds": 0}, "structure_from_the_learned_potentials": {"cell_angstrom": [10.5, 10.5, 31.0], "elements": "Si O O Si Si Si Si O O Si Si O Si O O O O O O Si O O Si O O O O Si O Si O Si O O O O O O Si O O O Si O Si O Si Si O Si O Si Si O O Si O O O O O O O Si O Si O O O O O O O O O O Hf O O O O O O Hf Hf O Hf Hf Hf Hf O Hf O O Hf Hf Hf O O O O O O Hf Hf O O O O O O O Hf O O Hf O O O O O Hf O Hf O O O O O O O Hf O Hf O Hf Hf O O O Hf O Hf Hf Ba O Pr O O Ba O Pr O O Pr O O Pr Pr Pr O O O", "tags": "1110011111001010100011011001101010001010101110000111001010011011011101011112112112111111121112112111212211211121221112212111221212211211211122111111111111111111111", "positions_angstrom": [[10.167, 8.206, 15.834], [4.803, 5.044, 10.628], [2.312, 5.911, 10.53], [3.596, 3.694, 6.861], [5.059, 10.08, 8.681], [9.826, 5.962, 12.65], [8.344, 1.045, 13.709], [0.586, 6.914, 12.737], [9.07, 7.371, 16.742], [4.784, 5.662, 15.449], [6.963, 6.134, 8.449], [6.933, 4.547, 8.739], [9.936, 9.773, 11.383], [4.485, 0.013, 5.471], [3.474, 6.632, 15.13], [4.47, 0.942, 7.985], [2.38, 3.651, 18.24], [0.477, 1.61, 8.128], [4.698, 9.013, 7.533], [1.615, 8.083, 7.32], [8.71, 0.796, 15.237], [10.347, 5.988, 9.534], [4.222, 6.594, 6.814], [9.083, 5.397, 13.936], [8.138, 3.552, 10.993], [10.227, 4.294, 7.47], [6.672, 10.283, 8.848], [4.865, 8.746, 11.601], [1.704, 2.486, 12.844], [5.058, 1.201, 6.468], [9.174, 0.28, 12.47], [3.952, 9.093, 6.07], [10.121, 0.238, 10.019], [4.401, 7.62, 5.533], [2.312, 8.982, 6.111], [0.42, 6.954, 7.248], [5.782, 6.458, 16.467], [8.428, 6.353, 7.746], [4.467, 3.567, 9.94], [5.656, 6.439, 7.557], [5.787, 5.301, 14.191], [4.059, 3.789, 8.409], [3.159, 3.05, 12.548], [3.397, 2.846, 10.901], [7.304, 3.284, 9.673], [4.502, 2.638, 6.017], [7.608, 0.792, 7.949], [0.862, 3.185, 7.945], [8.03, 2.126, 8.82], [7.693, 7.654, 11.053], [3.277, 4.734, 12.682], [0.956, 5.117, 10.3], [9.959, 5.845, 7.987], [2.048, 3.235, 6.845], [8.857, 8.727, 10.8], [10.395, 0.1, 8.382], [6.957, 7.1, 9.734], [1.39, 3.783, 9.372], [3.802, 5.15, 6.213], [4.623, 9.443, 10.127], [4.269, 9.678, 12.748], [8.996, 0.065, 7.52], [0.107, 4.732, 11.654], [3.613, 5.781, 11.484], [0.916, 9.347, 8.121], [6.343, 1.772, 17.336], [5.839, 2.718, 10.167], [6.442, 8.317, 11.899], [6.688, 1.162, 6.633], [4.389, 2.393, 13.364], [2.917, 7.122, 7.729], [8.428, 6.477, 11.863], [3.931, 10.428, 21.542], [3.282, 5.288, 20.562], [3.033, 8.753, 19.553], [6.811, 0.264, 25.529], [5.063, 0.32, 14.371], [7.427, 0.596, 17.84], [8.741, 6.041, 23.889], [8.85, 6.958, 21.549], [0.144, 9.675, 16.386], [10.005, 4.0, 23.148], [9.392, 8.414, 14.434], [4.118, 1.032, 19.774], [1.992, 5.604, 16.456], [6.775, 1.72, 20.555], [1.111, 9.825, 19.642], [7.028, 6.425, 20.529], [0.251, 2.33, 22.105], [5.339, 5.841, 24.399], [0.883, 8.356, 21.111], [5.738, 2.162, 22.496], [2.882, 6.374, 18.142], [3.651, 9.432, 24.357], [4.74, 8.613, 20.787], [10.383, 5.947, 22.548], [7.678, 7.619, 23.183], [4.184, 2.552, 21.133], [5.86, 1.644, 15.812], [6.678, 8.483, 21.413], [6.723, 4.842, 25.373], [4.015, 4.456, 16.259], [0.443, 7.542, 23.653], [5.571, 9.883, 24.339], [2.149, 6.94, 20.072], [5.318, 7.006, 19.623], [7.485, 2.707, 23.439], [6.297, 6.195, 22.546], [6.788, 1.045, 13.28], [3.434, 7.602, 21.904], [2.063, 2.504, 23.274], [10.447, 2.263, 17.598], [2.815, 0.576, 23.101], [6.137, 7.912, 24.509], [0.732, 7.964, 18.677], [7.702, 3.279, 19.721], [8.34, 5.301, 19.269], [6.456, 0.296, 22.722], [4.697, 4.128, 23.376], [9.588, 2.887, 20.354], [3.584, 6.572, 24.901], [3.022, 4.107, 22.205], [0.42, 5.716, 20.26], [9.609, 6.838, 18.685], [8.62, 9.298, 23.8], [9.964, 0.832, 23.244], [1.54, 3.339, 20.888], [8.976, 2.428, 25.478], [6.316, 4.452, 20.49], [1.912, 5.667, 22.866], [4.531, 1.318, 23.925], [7.678, 9.899, 19.843], [7.971, 7.996, 19.2], [8.253, 0.957, 24.36], [7.214, 3.122, 17.732], [10.276, 9.391, 22.566], [8.377, 4.084, 24.574], [9.702, 10.253, 18.9], [1.142, 0.571, 21.29], [5.469, 10.012, 19.418], [2.534, 7.7, 23.657], [1.53, 9.631, 23.405], [0.632, 3.83, 19.155], [9.46, 0.606, 17.137], [9.277, 3.975, 15.919], [4.934, 2.003, 18.167], [6.58, 3.5, 12.921], [3.344, 0.108, 15.331], [4.002, 7.32, 11.84], [4.282, 8.582, 17.192], [5.96, 9.216, 15.073], [4.534, 4.742, 18.743], [2.455, 0.687, 18.737], [1.03, 7.302, 15.666], [2.017, 8.386, 13.635], [8.929, 10.033, 21.228], [1.406, 3.946, 15.574], [7.327, 7.416, 14.787], [10.314, 2.367, 11.649], [2.63, 2.199, 16.446], [0.874, 9.512, 11.963], [0.212, 5.295, 17.679], [8.802, 2.605, 13.442]]}, "structure_after_r2SCAN": {"cell_angstrom": [10.5, 10.5, 31.0], "elements": "Si O O Si Si Si Si O O Si Si O Si O O O O O O Si O O Si O O O O Si O Si O Si O O O O O O Si O O O Si O Si O Si Si O Si O Si Si O O Si O O O O O O O Si O Si O O O O O O O O O O Hf O O O O O O Hf Hf O Hf Hf Hf Hf O Hf O O Hf Hf Hf O O O O O O Hf Hf O O O O O O O Hf O O Hf O O O O O Hf O Hf O O O O O O O Hf O Hf O Hf Hf O O O Hf O Hf Hf Ba O Pr O O Ba O Pr O O Pr O O Pr Pr Pr O O O", "tags": "1110011111001010100011011001101010001010101110000111001010011011011101011112112112111111121112112111212211211121221112212111221212211211211122111111111111111111111", "positions_angstrom": [[10.185, 8.064, 15.692], [4.806, 4.99, 10.626], [2.322, 5.881, 10.511], [3.596, 3.694, 6.861], [5.059, 10.08, 8.681], [9.813, 5.912, 12.63], [8.366, 0.908, 13.626], [0.616, 6.798, 12.673], [9.091, 7.258, 16.62], [4.773, 5.545, 15.328], [6.963, 6.134, 8.449], [6.933, 4.547, 8.739], [10.013, 9.69, 11.345], [4.485, 0.013, 5.471], [3.5, 6.546, 14.987], [4.47, 0.942, 7.985], [2.401, 3.603, 18.129], [0.477, 1.61, 8.128], [4.698, 9.013, 7.533], [1.615, 8.083, 7.32], [8.759, 0.644, 15.134], [10.363, 5.982, 9.526], [4.222, 6.594, 6.814], [9.038, 5.324, 13.887], [8.097, 3.533, 11.001], [10.227, 4.294, 7.47], [6.672, 10.283, 8.848], [4.866, 8.693, 11.576], [1.683, 2.37, 12.753], [5.058, 1.201, 6.468], [9.3, 0.21, 12.432], [3.952, 9.093, 6.07], [10.154, 0.226, 10.01], [4.401, 7.62, 5.533], [2.312, 8.982, 6.111], [0.42, 6.954, 7.248], [5.761, 6.276, 16.41], [8.428, 6.353, 7.746], [4.458, 3.527, 9.934], [5.656, 6.439, 7.557], [5.804, 5.217, 14.083], [4.059, 3.789, 8.409], [3.131, 2.961, 12.491], [3.373, 2.784, 10.839], [7.283, 3.278, 9.674], [4.502, 2.638, 6.017], [7.608, 0.792, 7.949], [0.862, 3.185, 7.945], [8.03, 2.126, 8.82], [7.711, 7.648, 11.038], [3.236, 4.648, 12.641], [0.95, 5.103, 10.317], [9.959, 5.845, 7.987], [2.048, 3.235, 6.845], [8.875, 8.714, 10.742], [10.395, 0.1, 8.382], [6.955, 7.103, 9.719], [1.39, 3.783, 9.372], [3.802, 5.15, 6.213], [4.616, 9.414, 10.107], [4.249, 9.6, 12.725], [8.996, 0.065, 7.52], [0.066, 4.662, 11.619], [3.61, 5.716, 11.48], [0.916, 9.347, 8.121], [6.422, 1.694, 17.141], [5.827, 2.672, 10.127], [6.449, 8.306, 11.858], [6.688, 1.162, 6.633], [4.392, 2.305, 13.258], [2.917, 7.122, 7.729], [8.447, 6.462, 11.819], [3.939, 10.312, 21.359], [3.305, 5.147, 20.414], [3.056, 8.61, 19.423], [6.809, 0.123, 25.37], [5.133, 0.192, 14.326], [7.478, 0.51, 17.679], [8.739, 5.9, 23.729], [8.881, 6.84, 21.389], [0.213, 9.526, 16.216], [10.003, 3.859, 22.988], [9.385, 8.275, 14.303], [4.253, 0.943, 19.624], [1.99, 5.446, 16.343], [6.687, 1.613, 20.357], [1.192, 9.686, 19.515], [7.035, 6.284, 20.371], [0.248, 2.186, 21.968], [5.336, 5.7, 24.239], [0.92, 8.222, 20.962], [5.722, 2.039, 22.372], [2.896, 6.273, 17.989], [3.649, 9.291, 24.197], [4.767, 8.494, 20.651], [10.377, 5.808, 22.414], [7.675, 7.478, 23.023], [4.187, 2.438, 20.991], [6.053, 1.635, 15.574], [6.7, 8.335, 21.254], [6.721, 4.701, 25.213], [3.999, 4.327, 16.099], [0.441, 7.401, 23.493], [5.569, 9.742, 24.179], [2.192, 6.79, 19.941], [5.322, 6.881, 19.47], [7.483, 2.566, 23.28], [6.324, 6.034, 22.375], [6.832, 0.855, 13.121], [3.476, 7.466, 21.763], [2.061, 2.363, 23.114], [10.61, 2.05, 17.416], [2.813, 0.435, 22.942], [6.134, 7.77, 24.349], [0.762, 7.831, 18.538], [7.705, 3.149, 19.574], [8.406, 5.142, 19.178], [6.454, 0.155, 22.562], [4.695, 3.987, 23.216], [9.592, 2.725, 20.189], [3.582, 6.431, 24.741], [3.026, 3.973, 22.052], [0.451, 5.586, 20.106], [9.652, 6.703, 18.593], [8.617, 9.157, 23.64], [9.961, 0.691, 23.084], [1.54, 3.208, 20.749], [8.974, 2.287, 25.319], [6.297, 4.335, 20.266], [1.91, 5.526, 22.707], [4.529, 1.177, 23.766], [7.711, 9.741, 19.684], [7.99, 7.845, 19.043], [8.251, 0.816, 24.2], [7.267, 3.042, 17.579], [10.274, 9.241, 22.418], [8.375, 3.942, 24.414], [9.75, 10.075, 18.75], [1.149, 0.438, 21.136], [5.519, 9.865, 19.261], [2.532, 7.558, 23.497], [1.528, 9.49, 23.245], [0.645, 3.713, 19.052], [9.538, 0.437, 17.02], [9.36, 3.77, 15.779], [4.974, 1.876, 17.912], [6.553, 3.333, 12.932], [3.45, 0.022, 15.326], [4.017, 7.258, 11.814], [4.286, 8.453, 17.111], [6.004, 9.095, 15.009], [4.564, 4.672, 18.556], [2.565, 0.575, 18.608], [1.039, 7.156, 15.512], [2.064, 8.265, 13.604], [8.934, 9.917, 21.077], [1.403, 3.807, 15.43], [7.351, 7.229, 14.815], [10.262, 2.321, 11.603], [2.58, 2.037, 16.448], [0.956, 9.358, 11.845], [0.217, 5.166, 17.53], [8.772, 2.49, 13.387]]}, "notes_on_the_results": {"known_limit": "Where our DFT code holds a lanthanide's 4f shell in the core, it uses pslibrary's PAW files with an added f projector. That projector was set by agreement with VASP, so a repeat in VASP isn't wholly independent. "}, "run_times": ["melt and quench of 2 cells with the learned potential PET-MAD, 64 runs (163 atoms): 4,009 to 5,451 s each on 4 vCPUs (AMD EPYC).", "r²SCAN relaxation in our DFT code, 128 runs (163 atoms): 138 to 1,197 s each on 16 vCPUs (AMD EPYC, Intel Xeon).", "HSE06 single point in our DFT code, 4 runs (163 atoms): 580 to 788 s each on 16 vCPUs (AMD EPYC)."]}